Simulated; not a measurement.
{"formula": "MnSn3Br6Cl2", "space_group": "C2/m", "property": "refractive index and optical absorption", "method": {"name": "r²SCAN+U+rVV10 by independent particles, moved to HSE06's gap, without excitons, local fields, phonons or spin–orbit coupling", "program": "dft", "known_error": "We have no test on magnets, and in our tests on 54 other crystals with direct gaps over 1.2 eV, it missed the refractive index measured below the gap by 3% on average."}, "notes": ["In a magnet one shift for all transitions is crude, and those within an ion's own shell, which colour many such crystals, are missing.", "Spin–orbit coupling, which is left out, narrows the band gap by an estimated 0.09 eV, and may move the onsets by as much.", "The onsets share the error of HSE06's gap. We have no test on such magnets, and in our tests on 44 magnetic insulators of 3d metals HSE06 missed the measured gap by 0.7 eV on average.", "The remaining notes are on the crystal's structure and ground state.", "In our tests on five chlorides and bromides, the gap in r²SCAN with a U was up to 1.5 eV too narrow.", "r²SCAN+U+rVV10 can choose the wrong magnetic order, or give one to a crystal that really has none."], "values": {"refractive_index_at_long_wavelengths": 2.25, "electronic_permittivity": 5.05, "refractive_index_at_589_nm": 2.41, "refractive_index_at_589_nm_by_polarisation": {"at 32° from c": 2.34, "along b": 2.37, "at 29° from a": 2.5}, "birefringence_at_long_wavelengths": 0.118, "birefringence_at_589_nm": 0.156, "abbe_number": 9.1, "onset_of_direct_absorption_at_1_per_μm_eV": 2.93, "onset_above_band_gap_eV": 0.23, "onset_of_direct_absorption_at_10_per_μm_eV": 3.33, "direct_absorption_at_589_nm_per_μm": 0, "efficiency_of_an_ideal_solar_cell_0.5_μm_thick_by_direct_absorption_percent": 4.9}, "structure": {"cell": {"a": 14.438, "b": 8.205, "c": 6.354, "beta": 92.74}, "sites": [["Mn", "2a", 0, 0, 0], ["Sn", "2d", 0, 0.5, 0.5], ["Sn", "4e", 0.25, 0.25, 0], ["Br", "4i", 0.1449, 0, 0.7491], ["Br", "8j", 0.0817, 0.2359, 0.2455], ["Cl", "4i", 0.3297, 0, 0.2608]], "relaxed_in": "r²SCAN+U+rVV10 (U = 1.7 eV on Mn)", "starting_structure": "a calculated one from the Alexandria database"}, "ground_state": {"method": "r²SCAN+U+rVV10", "program": "dft", "energy_above_hull_meV_per_atom": 77, "magnetic_order": "antiferromagnetic"}, "notes_on_the_results": {"notes": ["Every transition is moved up by 0.43 eV, which makes the least direct gap 2.92 eV, as in HSE06. The band gap in HSE06 is 2.71 eV, and without phonons nothing is absorbed between the two.", "The transition across r²SCAN+U+rVV10's least direct gap is allowed: its Kane energy 2|p|²/m is 1.36 eV, as a mean over polarisations.", "Some polarisation reaches 1 per μm at 2.92 eV, and at 3.17 eV all of them do, a spread of 0.25 eV. The first polarisation lies at 19° from c and the last along b, 90° apart.", "Up to 10 eV, the mean ε₂, smoothed by 0.1 eV, has a peak of 7.9 at 5.8 eV.", "Sunlight (AM1.5G) offers 3.9 mA/cm² above the band gap of 2.71 eV, of which a film 500 nm thick on a mirror, with no reflection at its front, absorbs 2.2 by direct transitions. With only the radiative loss of a perfect absorber with that gap, a film's efficiency would be 4.9%."]}, "run_times": {"this_property": ["HSE06 single point with band energies (24 atoms, 16 k-points, bands at 3 k-points, spin-polarised): 44 s on 32 vCPUs (Intel Xeon).", "PBEsol+U single point (24 atoms, 4 k-points, spin-polarised): 14 s on 4 vCPUs (Intel Xeon).", "HSE06 single point (24 atoms, 16 k-points, spin-polarised): 25 s on 32 vCPUs (Intel Xeon).", "r²SCAN+U+rVV10 single point with independent-particle optics (24 atoms, 72 k-points, 253 bands, k·p interpolation between the k-points, spin-polarised): 4.8 min on 16 vCPUs (Intel Xeon).", "r²SCAN+U+rVV10 single point with independent-particle optics (24 atoms, 72 k-points, 1 k-point for the optics, 56 empty bands, spin-polarised): 2.5 min on 16 vCPUs (Intel Xeon).", "Together these used 2.6 vCPU-hours."]}}